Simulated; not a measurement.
{"formula": "BaCu2SnSe4", "space_group": "Ama2", "property": "Bader charges", "method": {"name": "r²SCAN+rVV10, with Bader's analysis of the density", "program": "our DFT code", "known_error": "In our tests on over 100 crystals, our DFT code's and VASP's mean charges of an element differed by 0.01 e in the median, and by about 0.3 e at most, in perchlorates, where our DFT code's match a calculation with all the electrons."}, "notes": ["Sites are numbered by element in the order of the structure's list, and are given only where an element's atoms differ by 0.05 e or more.", "A Bader charge is not an oxidation state: in a salt it's usually smaller, and in an alloy it also counts how the atoms share the space.", "Our own script averages the atoms' charges, and gives any maximum of the density on a bond between two like atoms of a non-metal or metalloid to those atoms.", "The values leave out spin–orbit coupling.", "The remaining notes are on the crystal's structure and ground state.", "r²SCAN+rVV10 puts Cu's and Ag's filled d levels too high, so such a compound's gap is typically 0.6 to 1.1 eV too narrow, and can close."], "values": {"mean_charges_e": {"Ba": 1.47, "Cu": 0.38, "Sn": 1.22, "Se": -0.86}, "charges_of_unlike_sites_e": {"Se1": -0.91, "Se2": -0.82, "Se3": -0.86}, "mean_basin_volumes_Å3": {"Ba": 27.1, "Cu": 15.2, "Sn": 21.6, "Se": 32.1}}, "structure": {"cell": {"a": 11.031, "b": 11.232, "c": 6.745}, "sites": [["Ba", "4a", 0, 0, 0], ["Cu", "8c", 0.1297, 0.2201, 0.404], ["Sn", "4b", 0.25, 0.3514, 0.9044], ["Se", "4b", 0.25, 0.062, 0.253], ["Se", "4b", 0.25, 0.3901, 0.2763], ["Se", "8c", 0.0693, 0.2443, 0.7461]], "relaxed_in": "r²SCAN+rVV10", "starting_structure": "a measured one from the Crystallography Open Database"}, "ground_state": {"method": "r²SCAN+rVV10", "program": "our DFT code", "energy_above_hull_meV_per_atom": 4, "magnetic_order": "none"}, "run_times": {"this_property": ["Our DFT code, r²SCAN+rVV10 single point with Bader charges (16 atoms, 108 k-points): 26 s on 16 vCPUs (AMD EPYC)."]}}